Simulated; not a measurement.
{"formula": "C2O2Cl4", "space_group": "P2_1/c", "property": "electric field gradients and quadrupole couplings", "method": {"name": "r²SCAN+rVV10", "program": "dft", "known_error": "In our tests on 74 crystals, 83 quadrupole couplings of various elements lay typically 10% from the measured ones, and within 25% four times in five, though small ones can be far off."}, "notes": ["The gradients are for atoms at rest. Vzz is the tensor's principal value of largest size. A coupling is the size of eQVzz/h, for the isotope's tabulated quadrupole moment Q (Stone, IAEA, INDC(NDS)-0833, 2021). A site's number counts its element's sites in the structure's order.", "The remaining notes are on the crystal's structure and ground state.", "In a crystal of molecules, the gap in r²SCAN+rVV10 was typically 35 to 45% narrower than by G₀W₀ in our tests."], "structure": {"cell": {"a": 5.46, "b": 14.031, "c": 8.992, "beta": 113.01}, "sites": [["C", "4e", 0.06, 0.185, 0.4039], ["C", "4e", 0.1368, 0.5457, 0.2484], ["O", "4e", 0.0794, 0.0909, 0.3753], ["O", "4e", 0.1254, 0.7357, 0.1614], ["Cl", "4e", 0.0287, 0.073, 0.7476], ["Cl", "4e", 0.1951, 0.5983, 0.4377], ["Cl", "4e", 0.3575, 0.2797, 0.0537], ["Cl", "4e", 0.4258, 0.5482, 0.2048]], "relaxed_in": "r²SCAN+rVV10", "starting_structure": "a measured one from the Crystallography Open Database"}, "values": {"sites": {"C1": {"Vzz_1e21_V_per_m2": -2.31, "asymmetry": 0.6}, "C2": {"Vzz_1e21_V_per_m2": 0.76, "asymmetry": 0.13}, "O1": {"Vzz_1e21_V_per_m2": 17.7, "asymmetry": 0.48, "isotope": "17O", "quadrupole_coupling_size_MHz": 11.0, "highest_NQR_line_MHz": 3.16}, "O2": {"Vzz_1e21_V_per_m2": -13.7, "asymmetry": 0.05, "isotope": "17O", "quadrupole_coupling_size_MHz": 8.51, "highest_NQR_line_MHz": 2.55}, "Cl1": {"Vzz_1e21_V_per_m2": 41.1, "asymmetry": 0.01, "Vzz_axis": "towards a neighbouring C", "isotope": "35Cl", "quadrupole_coupling_size_MHz": 81.1, "highest_NQR_line_MHz": 40.6}, "Cl2": {"Vzz_1e21_V_per_m2": 40.8, "asymmetry": 0.04, "Vzz_axis": "towards a neighbouring C", "isotope": "35Cl", "quadrupole_coupling_size_MHz": 80.5, "highest_NQR_line_MHz": 40.3}, "Cl3": {"Vzz_1e21_V_per_m2": 35.7, "asymmetry": 0.27, "Vzz_axis": "towards a neighbouring C", "isotope": "35Cl", "quadrupole_coupling_size_MHz": 70.5, "highest_NQR_line_MHz": 35.7}, "Cl4": {"Vzz_1e21_V_per_m2": 40.8, "asymmetry": 0.02, "Vzz_axis": "towards a neighbouring C", "isotope": "35Cl", "quadrupole_coupling_size_MHz": 80.5, "highest_NQR_line_MHz": 40.3}}}, "ground_state": {"method": "r²SCAN+rVV10", "program": "dft", "energy_above_hull_meV_per_atom": 91, "magnetic_order": "none"}, "notes_on_the_results": {"notes": ["By Löwdin's projections, Cl1's p orbital along the axis of Vzz holds 1.20 electrons, and the two across it 1.94 each on average; Cl2's p orbital along the axis of Vzz holds 1.21 electrons, and the two across it 1.94 each on average; Cl4's p orbital along the axis of Vzz holds 1.21 electrons, and the two across it 1.94 each on average. These counts move charge from anions to cations, so they compare only between sites with like neighbours, and to about 0.03 electron. In our tests such counts followed large changes of a gradient, but not always those of about 10%.", "The remaining notes are on the crystal's structure and ground state.", "Its volume ends 5% smaller than in the measured structure from which it began. The calculation leaves out thermal and zero-point expansion.", "An estimate puts this formula's other structure higher. It rests on a stored DFT result in the DFT code's r²SCAN, shifted by a fit to the scale of the DFT code's r²SCAN+rVV10. Only the shift depends on a structure that a learned potential relaxed."]}, "run_times": {"this_property": ["r²SCAN+rVV10 single point with electric field gradients (32 atoms, 72 k-points): 14 s on 16 vCPUs (AMD EPYC).", "r²SCAN+rVV10 single point (32 atoms, 72 k-points): 21 s on 16 vCPUs (AMD EPYC).", "Together these used 9.3 vCPU-minutes."]}}